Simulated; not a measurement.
{"formula": "LaRh2Ga", "space_group": "Pmmn", "property": "optical response and colour of a metal", "method": {"name": "r²SCAN", "program": "dft", "known_error": "In our tests on 21 metals, its reflectance near 633 nm missed the measured one by 4 percentage points in the median, but by 19 to 28 in copper, TiN and AuAl₂, and in an earlier test by 38 in VN."}, "notes": ["The spectrum is that of independent particles, without local fields or spin–orbit coupling. The free electrons' damping isn't calculated, but taken as 0.1 eV. The transitions between bands are smeared by 0.1 eV, and their lifetimes, which would smooth peaks and dips, are left out.", "A reflectance is a flat surface's at normal incidence, and the colour is that of its mirror reflection in daylight. They and ε are means over polarisations. The film is free-standing and has that mean ε, and the sunlight is AM1.5G. The sphere is far smaller than the wavelength, and a value for a range is a mean over photon energy.", "r²SCAN misplaces the f levels of La, so the transitions from or to them are unreliable.", "The lowest plasmon is taken as the first energy at which ε₁ rises through zero with an ε₂ under 2, or under 5 if that zero is sharp. The strongest peak of energy loss can lie far higher. Over 8 eV ε₁ often grazes zero, so the plasmon can be many eV wide, and another zero could have counted. Its energy hasn't been tested against measurement."], "values": {"unscreened_plasma_energy_of_free_electrons_eV": 3.97, "least_unscreened_plasma_energy_over_polarisations_eV": 2.73, "polarisation_of_plasmon_and_onset": "along b", "lowest_plasmon_eV": 11.29, "interband_onset_eV": null, "reflectance_percent": {"450 nm": 51, "550 nm": 56, "633 nm": 58, "650 nm": 57}, "permittivity_at_633_nm": {"ε1": -0.35, "ε2": 26}, "interband_ε2": {"0.5 eV": 35, "0.75 eV": 25, "1 eV": 30, "1.25 eV": 32, "1.5 eV": 28, "2 eV": 25, "3 eV": 16, "5 eV": 6.1}, "plasmonic_quality_−ε1/ε2_at_633_nm": 0.01, "colour_CIELAB": {"L*": 79, "a*": 1, "b*": 4, "C*": 4}, "sunlight_absorbed_by_an_opaque_piece_percent": 43, "daylight_through_a_10_nm_film_percent": 21, "width_of_hyperbolic_range_eV": 0.0, "absorption_of_a_small_sphere_in_water_um2_per_um3": {"400 to 700 nm": 13, "700 to 1350 nm": 4.3}, "mean_interband_ε2_from_800_to_2500_nm": 29}, "structure": {"origin_choice": 2, "cell": {"a": 4.216, "b": 6.152, "c": 5.99}, "sites": [["La", "2a", 0.25, 0.25, 0.1407], ["Rh", "4e", 0.25, 0.0245, 0.6584], ["Ga", "2b", 0.25, 0.75, 0.3409]], "relaxed_in": "r²SCAN", "starting_structure": "a calculated one from the Alexandria database"}, "ground_state": {"method": "r²SCAN", "program": "dft", "energy_above_hull_meV_per_atom": 77, "magnetic_order": "none"}, "notes_on_the_results": {"notes": ["The free electrons' plasma energy is 3.97 eV (4.4 along a, 4.5 along b and 2.7 along c). The plasmon is given for light polarised along b, where the crystal conducts best. That polarisation's ε₁ first rises through zero at 0.83 eV, but with an ε₂ of 27 that is too damped to count as a plasmon. The lowest zero that is sharp, or has little loss, is the plasmon at 11.29 eV.", "Up to 8 eV, the mean ε₂ of the transitions between bands has local peaks of 33 at 1.2 eV and 4.7 at 7.6 eV. For light polarised along b, the ε₂ of the transitions between bands is already over 1 at 0.3 eV, the lowest energy that is looked at, so no onset is given. A clear window, in which it stays under 1 just above the plasmon, is looked for only where the plasmon lies under 5 eV.", "At 633 nm, by axis, ε is −6.4 + 28i along a, −1.6 + 28i along b and 6.9 + 21i along c. Depending on the polarisation, it reflects 63% along a, 60% along b and 51% along c, a contrast of 13 points by the unrounded values.", "The absorption of a small sphere of it in water has no strong, clear peak between 0.5 and 5 eV, but rises to 79 μm² per μm³ by 5 eV. The sphere's plasmon needs ε₁ near −3.5 and a small ε₂.", "From 1.37 eV to 3.02 eV, ε₁ is negative for one polarisation and positive for another, and that is the widest of several such stretches. But to count as hyperbolic it has to be larger in size than ε₂ in both, and no such range is 0.05 eV wide. Within that stretch it comes nearest at 2.03 eV, where ε is −7.3 + 25i along a, −3.8 + 27i along b and 6.0 + 20i along c."]}, "run_times": {"this_property": ["r²SCAN single point with independent-particle optics (8 atoms, 350 k-points, 175-point k-mesh for the optics, 150 bands, k·p interpolation between the k-points): 1.9 min on 4 vCPUs (AMD EPYC)."]}}